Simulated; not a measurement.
{"formula": "BiMgVO5", "space_group": "P2_1/c", "property": "point defect", "of": {"defect": "F on O's site", "site": ["O", "4e", 0.2373, 0.0261, 0.9837]}, "method": {"name": "r²SCAN supercell at one k-point, searched from several starting structures in PBEsol, corrected for its size, and set against HSE06's band edges", "program": "VASP 6.6.1, with our DFT code for the band edges and the permittivity, and pydefect 0.10.1 for the correction"}, "notes": ["Only the nearest neighbours are listed, so longer bonds may be left out. In such a compound of Bi and V, HSE06's gap may be too wide as well as too narrow, and the levels' depths err with it. The edges' error also passes into the formation energies of charged states, and of those with a shallow or localised carrier.", "The remaining notes are on the crystal's structure and ground state.", "With spin–orbit coupling a gap in r²SCAN is usually too narrow, so it needn't be nearer the real one than the gap without."], "caution": "Some of these results are doubtful; see the notes after them.", "structure": {"cell": {"a": 5.31, "b": 11.605, "c": 7.847, "beta": 113.03}, "sites": [["Bi", "4e", 0.0656, 0.0947, 0.1796], ["Mg", "4e", 0.4491, 0.079, 0.8236], ["V", "4e", 0.1897, 0.6492, 0.9732], ["O", "4e", 0.1493, 0.1729, 0.6311], ["O", "4e", 0.2373, 0.0261, 0.9837], ["O", "4e", 0.2569, 0.5731, 0.1741], ["O", "4e", 0.2958, 0.5699, 0.8261], ["O", "4e", 0.3261, 0.7145, 0.5155]], "relaxed_in": "r²SCAN", "starting_structure": "a calculated one from the Materials Project"}, "values": {"host_band_gap_eV": 4.4, "stable_charges": [1, 0], "further_charges_may_be_stable": true, "transition_levels": [{"charges": "+1/0", "above_valence_band_eV": 3.07, "below_conduction_band_eV": 1.33, "kind": "electron localised at the defect"}], "formation_energy_with_fermi_level_at_valence_band_top_eV": {"+1": -2.2, "0": 0.87}, "formation_energy_with_fermi_level_in_mid_gap_eV": 0.0, "growth_for_these_energies": {"favours_the_defect": "most", "chemical_potentials_from_elements_at_0_K_eV": {"F": -3.83, "O": -2.37}, "in_equilibrium_with": ["elemental Bi", "solid BiVO₄ from the Materials Project", "solid MgF₂ from the Materials Project", "solid V₅O₉"]}, "unpaired_electrons": {"+1": 0, "0": 1}, "capture_of_a_carrier": {"charge_before": 0, "captures": "hole", "zero_phonon_line_eV": 3.07, "relaxation_energy_eV": 1.06, "mean_phonon_energy_meV": 65, "huang_rhys_factor": 16.3, "classical_barrier_to_nonradiative_capture_eV": 0.94, "emission_peak_if_radiative_eV": 2.0, "emission_width_at_300_K_eV": 0.67}}, "ground_state": {"method": "r²SCAN", "program": "our DFT code", "energy_above_hull_meV_per_atom": 0, "magnetic_order": "none"}, "notes_on_the_results": {"notes": ["Charges from +1 to −1 were calculated, in a supercell of 96 atoms whose images lie 10.4 Å apart. There, at one mean-value k-point, away from Γ, VASP relaxed 13 defect structures with PBEsol, and then, with r²SCAN, the best at each charge that the defect held. A relaxation stops, often at its first step in the second functional, once it is predicted to gain under 4 meV more in the first or 8 meV in the second, and that gain is counted. One that runs out of steps may have up to 50 meV left. The size correction (after Kumagai and Oba) uses a static permittivity of 9 to 22 by axis. Of three sites it is on the one that is lowest at a charge of +1, by 0.53 and 0.60 eV in PBEsol. Its other charges were started only there, and on another site its levels may differ. Of the five sites that O has, only three were calculated.", "Aligned by the mean electrostatic potential, HSE06's valence-band top lies 0.50 eV below r²SCAN's, and its conduction-band bottom 0.45 eV above r²SCAN's, whose gap is 3.44 eV with the supercell's settings. These values leave out spin–orbit coupling, which narrows the ground state's gap by 0.11 eV. Unless it is said below, a deep level stays put while those edges move, so its depth changes by that edge's shift.", "At the level (+1/0) the electron is localised on a single V (one with 4 O neighbours). Its energy is taken from the orbital that it fills, in the distorted cell with that orbital empty, since r²SCAN would spread it out, and moves with the conduction-band bottom from r²SCAN to HSE06. It isn't known whether the defect can turn negative, since no starting structure put a second electron into the first one's distortion.", "At a charge of +1, it has 2 Mg at 2.08 to 2.19 Å and 2 Bi at 2.40 Å, where O had 2 Mg at 2.08 to 2.14 Å and 2 Bi at 2.14 to 2.22 Å. At a charge of 0 the defect has the localised electron. 76% of its orbital is on one V, with 6% on one Bi nearby. The V's 4 bonds to O, of 1.71 to 1.75 Å, lengthen by between 0.01 and 0.11 Å. Farther out, one Bi at 3.19 Å moves most, by 0.23 Å.", "At a charge of 0 the defect can capture a hole from the valence-band top, which frees 3.07 eV. The atoms then move, by 3.7 amu^½ Å in mass-weighted distance, and give 1.06 eV to phonons, so the emission peaks at 2.00 eV. Of that relaxation, 0.28 eV is the correction for the cell's size, mostly for the ions' polarisation beyond it. The motion and its forces are only those within the cell. By the forces that set off that motion, the phonons' mean energy is 65 meV, and so the Huang–Rhys factor is 16. That makes the band 0.62 eV wide at half its height in the cold, and 0.67 eV at 300 K. The two states' parabolas cross 0.94 eV up, which is the classical barrier to capture without light. Any error in HSE06's gap passes into these energies. Stiff modes rule the phonons' mean energy, so the Huang–Rhys factor is a lower bound. The hole is taken from its band's edge, though by this method it first traps itself in this crystal, by 0.47 eV, which would lower the zero-phonon line by as much. In our tests in GaN, this method's emission peaks were 0.15 to 0.9 eV too low.", "At a charge of −1 the extra electrons spread widely from each of the search's usual starting structures that settled in PBEsol, whose conduction band lies too low. So four distorted starting structures were relaxed again at a k-point where that band lies 0.12 eV higher. The lowest structure that kept those electrons localised gave no such state back at the usual k-point, with its atoms held. A DX centre isn't ruled out.", "These further numbers aren't settled. A state at a charge of −1 isn't counted, since this method can't put a further, loosely held electron on the same footing as the trapped first one. If it is counted, then by r²SCAN's own states, at +1 and −1, without the trapped one, (+1/−1) lies 0.09 eV below the conduction-band bottom. A carrier in a wide orbital is counted from its band edge there, and moves with it from r²SCAN to HSE06. The energy of so spread an electron depends on the cell. At its one k-point, the perfect crystal's lowest empty level lies 0.00 eV above the conduction-band bottom.", "By this method an electron also traps itself in the perfect crystal, by 0.79 eV, so no more than the rest of its depth binds it to the defect.", "F₂ and O₂ are taken as no richer than at 1000 K and 1 bar, and all else is at 0 K. With the Fermi level less than 2.20 eV above the valence-band top its energy is below zero, so it would form until it had pushed the Fermi level back.", "The remaining notes are on the crystal's structure and ground state.", "Learned potentials relaxed some other structures of this formula and put them higher, and DFT didn't calculate them, so one may still be lower.", "The ground state's band edges weren't searched for again with spin–orbit coupling, so its gap with that may be too wide.", "Without spin–orbit coupling, a wide gap in r²SCAN of an oxide of Bi is typically within about 10% of the measured edge of absorption."], "on_the_method": {"known_error": "Twenty donors' levels were 0.15 eV from measured ones on average, but the seven deeper than 0.1 eV were 0.4 off and the worst 1.4; formation energies were 0.5 eV off for Schottky and Frenkel pairs, nearly all in halides, and a like calculation of neutral oxygen vacancies was 0.8 eV off."}}, "run_times": {"this_property": ["Our DFT code, r²SCAN single point (32 atoms, 24 k-points): 20 s on 4 vCPUs (AMD EPYC).", "Our DFT code, HSE06 single point with band energies (32 atoms, 12 k-points, bands at 5 k-points): 3.6 min on 16 vCPUs (AMD EPYC).", "Our DFT code, r²SCAN single point with band energies (32 atoms, 48 k-points, bands at 4 k-points): 12 s on 16 vCPUs (AMD EPYC).", "Our DFT code, r²SCAN DFPT Γ-point phonons, permittivity and Born charges with their ground state (32 atoms, 24 k-points, further k-points of its own for the field's response): 99 s on 16 vCPUs (AMD EPYC).", "pydefect, finite-size charge corrections, 17 runs: 2 to 5 s each on 4 vCPUs, summing to 45 s.", "Its runs, timed or not, include those on the perfect crystal, and any on an element, but not those behind its hull of competing phases."]}}